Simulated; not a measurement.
{"formula": "Ir", "space_group": "R-3m", "property": "optical response and colour of a metal", "method": {"name": "r²SCAN", "program": "dft", "known_error": "In our tests on 21 metals, its reflectance near 633 nm missed the measured one by 4 percentage points in the median, but by 19 to 28 in copper, TiN and AuAl₂, and in an earlier test by 38 in VN."}, "notes": ["The spectrum is that of independent particles, without local fields or spin–orbit coupling. The free electrons' damping isn't calculated, but taken as 0.1 eV. The transitions between bands are smeared by 0.1 eV, and their lifetimes, which would smooth peaks and dips, are left out.", "A reflectance is a flat surface's at normal incidence, and the colour is that of its mirror reflection in daylight. They and ε are means over polarisations. The film is free-standing and has that mean ε, and the sunlight is AM1.5G. The sphere is far smaller than the wavelength, and a value for a range is a mean over photon energy.", "The lowest plasmon is taken as the first energy at which ε₁ rises through zero with an ε₂ under 2, or under 5 if that zero is sharp. The strongest peak of energy loss can lie far higher. Over 8 eV ε₁ often grazes zero, so the plasmon can be many eV wide, and another zero could have counted. Its energy hasn't been tested against measurement."], "caution": "The crystal's structure or ground state is in some doubt; see the notes after the results.", "structure": {"cell": {"a": 2.686, "c": 14.232}, "sites": [["Ir", "6c", 0, 0, 0.0886]], "relaxed_in": "r²SCAN", "starting_structure": "a calculated one from the Alexandria database"}, "values": {"unscreened_plasma_energy_of_free_electrons_eV": 9.43, "least_unscreened_plasma_energy_over_polarisations_eV": 7.57, "polarisation_of_plasmon_and_onset": "across c", "lowest_plasmon_eV": 13.56, "interband_onset_eV": null, "reflectance_percent": {"450 nm": 75, "550 nm": 73, "633 nm": 74, "650 nm": 74}, "permittivity_at_633_nm": {"ε1": -15, "ε2": 38}, "interband_ε2": {"0.5 eV": 48, "0.75 eV": 52, "1 eV": 47, "1.25 eV": 44, "1.5 eV": 47, "2 eV": 36, "3 eV": 28, "5 eV": 7.1}, "plasmonic_quality_−ε1/ε2_at_633_nm": 0.41, "colour_CIELAB": {"L*": 88, "a*": 1, "b*": -1, "C*": 1}, "sunlight_absorbed_by_an_opaque_piece_percent": 24, "daylight_through_a_10_nm_film_percent": 10, "width_of_hyperbolic_range_eV": 0.0, "absorption_of_a_small_sphere_in_water_um2_per_um3": {"400 to 700 nm": 6.2, "700 to 1350 nm": 2.3}, "mean_interband_ε2_from_800_to_2500_nm": 47}, "ground_state": {"method": "r²SCAN", "program": "dft", "energy_above_hull_meV_per_atom": 181, "magnetic_order": "none"}, "notes_on_the_results": {"notes": ["The free electrons' plasma energy is 9.43 eV (10.2 across c and 7.6 along c). The plasmon is given for light polarised across c, where the crystal conducts best. With the transitions between bands, the lowest plasmon lies at 13.56 eV, where that polarisation's ε₁ rises through zero and ε₂, with the free electrons' part, is 1.9.", "For light polarised across c, the ε₂ of the transitions between bands is already over 1 at 0.3 eV, the lowest energy that is looked at, so no onset is given. A clear window, in which it stays under 1 just above the plasmon, is looked for only where the plasmon lies under 5 eV.", "At 633 nm, by axis, ε is −30 + 34i across c and 14 + 46i along c. Depending on the polarisation, it reflects 79% across c and 63% along c, a contrast of 16 points.", "The absorption of a small sphere of it in water has no strong, clear peak between 0.5 and 5 eV, but rises to 45 μm² per μm³ by 5 eV. The sphere's plasmon needs ε₁ near −3.5 and a small ε₂.", "From 1.25 eV to 2.68 eV, ε₁ is negative for one polarisation and positive for another. But to count as hyperbolic it has to be larger in size than ε₂ in both, and no such range is 0.05 eV wide. Within that stretch it comes nearest at 1.64 eV, where ε is −42 + 48i across c and 18 + 40i along c.", "The remaining notes are on the crystal's structure and ground state.", "Another structure of this formula, a measured one (COD 9008470) in space group Fm-3m, lies 181 meV per atom below the crystal."]}, "run_times": {"this_property": ["r²SCAN single point with independent-particle optics (2 atoms, 2,048 k-points, 40 bands, k·p interpolation between the k-points): 25 s on 4 vCPUs (Intel Xeon)."]}}